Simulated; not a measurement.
{"defect": "interstitial O", "stack": "monoclinic HfO₂(010) between TiN(001) electrodes with 7.5 more O per nm²", "series": ["Interstitial O, in a stack of monoclinic HfO₂(010) between TiN(001) electrodes with 7.5 more O per nm², by its depth", "Interstitial O at the interface, for monoclinic HfO₂ between electrodes, by the electrode", "Interstitials at interface 2, in a stack of monoclinic HfO₂(010) between TiN(001) electrodes with 7.5 more O per nm², by the element"], "model": "The clean cell has 304 atoms and an area of 107 Å², with sides of 10.6 and 10.7 Å. It repeats the electrode and the oxide with no vacuum, so it's a shorted capacitor with two interfaces, whose outer planes of metal are 21.9 Å apart. The electrode is 5 atomic planes of rock-salt TiN(001). It's strained by +2.5% and −3.0% in the plane, to fit the oxide, which has r²SCAN's lattice. The oxide has 8 O atoms beyond its formula for each interface. From interface 1 to 2, its planes of 8 cations have 16, 16, 16, 16, 16, 16, 16 and 16 O atoms before, between and after them. The learned potential PET-MAD annealed its faces from 2200 K, with springs that kept the electrode whole and the layers from mixing. r²SCAN took the lowest of 3 such stacks, tried 14 local disturbances on it (none of the last round lowered it by over 0.06 eV), and relaxed its atoms and period. It is one model, and a real interface has many structures.", "method": "Plane-wave PAW DFT, with waves that fade out about a cutoff of 510 eV and end at 561, a shifted 2×2×1 k-mesh and 0.2 eV of Gaussian smearing, extrapolated to none. The meta-GGA r²SCAN relaxed all the atoms. The screened hybrid HSE06, the meta-GGA LAK and the GGA PBEsol are single points on its structures. Each functional's last run had a search for lower electronic states, and a free spin unless a note says otherwise. A hybrid gives the oxide the widest gap of these, and is the least suited to the metal. The learned potential PET-MAD tried it in 14 voids of this region, and relaxed 29 more starts around the best. r²SCAN relaxed 5 of the resulting forms. Before r²SCAN's lowest form was chosen, another learned potential relaxed 64 distortions of the best so far, and r²SCAN relaxed 2 of the new forms that it gave. The lattice is the clean stack's. Every formation energy includes r²SCAN's step to a 4×4×1 mesh, which is +0.04 eV. The oxide's band edges are its bulk's in the same functional, lined up by the potential at its inner atoms. The cell is neutral, so any charge on the defect comes from the electrodes, whose Fermi level sets it. Every value is for this cell's 9.4 × 10¹³ defects per cm², with no correction to a lone defect. Inside the oxide that density favours smaller charges, lowers a positive defect's levels and raises a negative one's. No value has vibrations or temperature.", "known_errors": "Against 10 measured barriers for electrons, in stacks with stoichiometric interfaces, HSE06 was 1.34 eV off on average (42% of their size), mostly too low. That failed our check, as it did no better between like cases than predicting no change. Against 8 measured barriers for electrons, in stacks with oxidised interfaces, HSE06 was 0.80 eV off on average (25% of their size), mostly too low. That failed our check, as it did no better between like cases than predicting no change. A defect's shift of the barrier had the measured sign in 9 of 9 cases in HSE06, as a median over sites, though 7 of those medians were under 0.1 eV. No formation energy or size of a shift was checked. Where this model's barriers differ from a real gate's, a defect inside the oxide can take another charge there, and its energy differs by about its charge times that. In r²SCAN, doubling the cell's area (at one k-point) lowered the formation energies of charged defects inside the oxide by 0.07 to 0.21 eV in HfO₂ (four cases, averaging 3.5% of their mean size) and by 0.4 to 0.5 eV in SiO₂ (three, 23%). It moved two in amorphous Al₂O₃ by −0.1 and +0.7 eV, the second of which had rebuilt the small cell's glass, and two at an interface by up to 0.06 eV. A harder search, from other random starts, agreed within 0.02 eV in 22 of 23 sampled cases, and lowered one O vacancy in a glass by 1.4 eV (23%). Both used only PET-MAD. Further starts from another learned potential lowered 5 of 50 cases by over 0.1 eV, by a median of 0.4 eV (19%) and up to 4.8, and the method says whether this case had those. No search annealed, so a lower form can still be missed, above all in a glass.", "notes": ["In r²SCAN the bonding also changed over 5 Å from the defect (Ti7–O303 and Ti8–O287), which is particular to this model, and the bands' shifts include that dipole."], "conventions": "A formation energy exchanges atoms with O₂ molecules. Edges and peaks count from the Fermi level, and the near atoms' places from the defect, with z rising through the oxide from interface 1 to 2. The barrier runs from the Fermi level to the oxide's conduction edge. The bands' shift fades towards a far electrode because the two are shorted. The barrier's shift follows that of the bands back to the nearer interface, and a positive one raises the electrode's effective work function.", "formation_energy_eV": {"HSE06": -2.27, "LAK": -2.25, "r²SCAN": -2.31, "PBEsol": -2.37}, "electron_barrier_of_the_clean_interface_eV": {"HSE06": 2.23, "LAK": 2.04, "r²SCAN": 1.93, "PBEsol": 1.68}, "shift_of_that_barrier_eV": {"HSE06": -0.01, "LAK": -0.01, "r²SCAN": -0.01, "PBEsol": -0.01}, "agreement_of_the_functionals": {"formation_energy": "the same sign in all, with a spread of 0.12 eV, or 5% of its mean size", "shift_of_the_barrier": "within 0.02 eV of zero in all, with a spread of 0.00 eV"}, "relaxed_structure": {"r²SCAN": {"bonds_angstrom": {"O305": {"Ti16": 1.98, "Ti22": 2.06, "Ti44": 2.1, "Ti23": 2.27}}, "new_bonds_between_host_atoms_angstrom": {"N4–N11": 1.4, "Ti7–O303": 2.38, "N11–Ti37": 2.02, "N12–Ti23": 2.43, "Ti16–O286": 2.13}, "broken_bonds_angstrom": {"N3–Ti7": 2.82, "N4–Ti16": 3.12, "N5–Ti16": 2.86, "Ti8–O287": 2.75, "N11–Ti22": 4.13, "N11–Ti44": 3.21, "Ti16–N32": 3.13}, "largest_move_of_a_host_atom_angstrom": {"within 5 Å": 2.15, "beyond": 0.63}, "near_atoms_angstrom": {"O305": [0.0, 0.0, 0.0], "Ti16": [-1.68, 0.4, -0.97], "Ti22": [2.03, -0.15, -0.26], "Ti44": [-0.1, 0.35, 2.07], "Ti23": [-0.23, -2.12, -0.77], "O286": [-0.51, -0.84, -2.25], "N11": [-1.3, 2.29, -0.19], "N12": [-2.39, -1.34, 0.01], "N20": [1.7, -2.17, 0.05], "N41": [-0.38, -1.74, 2.13], "N40": [1.97, -0.05, 2.03], "N10": [2.28, 2.03, 0.02], "O301": [2.13, -0.37, -2.15], "N32": [-2.11, 0.79, 2.1], "O300": [-1.15, 1.41, -2.53], "Ti15": [0.36, 2.98, -1.09], "N31": [0.24, 2.46, 2.15]}}}, "other_minima_without_the_electronic_search": {"r²SCAN": [{"eV_higher": 0.37, "bonded_to": "four Ti"}, {"eV_higher": 0.58, "bonded_to": "three Ti"}, {"eV_higher": 1.3, "bonded_to": "three Ti and one N"}, {"eV_higher": 1.45, "bonded_to": "three Ti and one N"}, {"eV_higher": 1.5, "bonded_to": "two Ti and one N"}]}, "electrons": {"HSE06": {"oxide_edges_nearest_the_defect_in_the_clean_stack_eV": {"valence": -3.45, "conduction": 2.23}, "bader_charges": {"O305": -1.32, "Ti16": 2.3, "Ti22": 2.14, "Ti44": 2.01, "Ti23": 2.21}, "their_changes_from_the_clean_stack": {"Ti16": 0.07, "Ti22": 0.01, "Ti44": -0.02, "Ti23": -0.05}, "spin_on_the_near_atoms_muB": 0.01, "shift_of_the_oxide's_bands_eV_by_distance_from_that_interface": {"4 Å": -0.03, "8 Å": -0.01, "11 Å": -0.01, "14 Å": 0.0, "17 Å": 0.0}}, "LAK": {"oxide_edges_nearest_the_defect_in_the_clean_stack_eV": {"valence": -2.76, "conduction": 2.04}, "bader_charges": {"O305": -1.31, "Ti16": 2.27, "Ti22": 2.14, "Ti44": 2.02, "Ti23": 2.2}, "their_changes_from_the_clean_stack": {"Ti16": 0.06, "Ti22": 0.01, "Ti44": -0.02, "Ti23": -0.04}, "spin_on_the_near_atoms_muB": 0.0, "shift_of_the_oxide's_bands_eV_by_distance_from_that_interface": {"4 Å": -0.03, "8 Å": 0.0, "11 Å": -0.01, "14 Å": 0.0, "17 Å": 0.0}}, "r²SCAN": {"oxide_edges_nearest_the_defect_in_the_clean_stack_eV": {"valence": -2.65, "conduction": 1.93}, "bader_charges": {"O305": -1.29, "Ti16": 2.21, "Ti22": 2.08, "Ti44": 1.96, "Ti23": 2.15}, "their_changes_from_the_clean_stack": {"Ti16": 0.06, "Ti22": 0.01, "Ti44": -0.01, "Ti23": -0.05}, "spin_on_the_near_atoms_muB": 0.0, "shift_of_the_oxide's_bands_eV_by_distance_from_that_interface": {"4 Å": -0.03, "8 Å": 0.0, "11 Å": -0.01, "14 Å": 0.0, "17 Å": 0.0}}, "PBEsol": {"oxide_edges_nearest_the_defect_in_the_clean_stack_eV": {"valence": -2.3, "conduction": 1.68}, "bader_charges": {"O305": -1.23, "Ti16": 2.11, "Ti22": 1.98, "Ti44": 1.85, "Ti23": 2.04}, "their_changes_from_the_clean_stack": {"Ti16": 0.07, "Ti22": 0.02, "Ti44": -0.01, "Ti23": -0.04}, "spin_on_the_near_atoms_muB": 0.0, "shift_of_the_oxide's_bands_eV_by_distance_from_that_interface": {"4 Å": -0.03, "8 Å": 0.0, "11 Å": -0.01, "14 Å": 0.0, "17 Å": 0.0}}}, "run_times": ["survey of an interstitial's places with the learned potential PET-MAD (305 atoms): 242 s on 16 vCPUs (Intel Xeon).", "search of the defect's forms with the learned potential PET-MAD (305 atoms): 367 s on 16 vCPUs (Intel Xeon).", "relaxation with r²SCAN, 9 runs (304 to 305 atoms): 142 to 1,295 s each on 16 vCPUs (AMD EPYC).", "single point with r²SCAN, 4 runs (304 to 305 atoms): 328 to 1,494 s each on 32 vCPUs (AMD EPYC).", "relaxations with a learned potential, and not DFT (305 atoms): 12 s on one shared H100.", "single point with HSE06, 2 runs (304 to 305 atoms): 545 to 780 s each on one H200.", "single point with LAK, 2 runs (304 to 305 atoms): 719 to 1,458 s each on 32 vCPUs (AMD EPYC).", "single point with PBEsol, 2 runs (304 to 305 atoms): 434 to 768 s each on 32 vCPUs (AMD EPYC)."]}